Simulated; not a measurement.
{"formula": "Sc2ZrRu3Si3", "space_group": "Amm2", "property": "relaxed structure and formation energy", "method": {"name": "r²SCAN", "program": "dft", "known_error": "On alloys and other crystals with few anions or none in our tests, it missed measured formation enthalpies by 0.05 eV per atom and volumes by 1.5% on average. Its competing phases and elements may have used one too. Put on one zero, their energies agreed within 0.13 meV per atom in nine of ten, but about one magnetic run in fifty ended in another state."}, "notes": ["A learned potential took the relaxation's first steps, and DFT finished it. No distortion of lower symmetry was looked for, except any that an order of spins or orbitals brings, so the crystal may be unstable against one.", "The hull is built from a list of measured and predicted phases of these elements, in the same method. Most of those were relaxed by a learned potential and then loosely by DFT, which in a few left the potential's cell as it was.", "In our tests the cohesive energies of 22 transition metals missed by 0.4 eV per atom on average, and a compound carries its elements' errors in proportion.", "The states at the Fermi level are averaged over about 0.1 eV.", "A label such as Ru1 counts that element's sites, in the structure's order.", "Our list of phases has no other structure of this formula, so none was compared."], "caution": "Some of these results are doubtful; see the notes after them.", "values": {"formation_energy_eV_per_atom": -0.977, "energy_above_hull_meV_per_atom": 2, "cohesive_energy_eV_per_atom": 6.16, "band_gap_eV": 0.0, "states_at_fermi_level_per_eV_per_atom": 0.28, "unenhanced_sommerfeld_coefficient_mJ_per_K2_per_mol_of_atoms": 0.65, "density_g_per_cm3": 6.75, "volume_Å3_per_atom": 15.54, "magnetic_order": "ferrimagnetic", "kind_of_order_is_decided_in_this_method": false, "net_moment_μB_per_formula_unit": 0.06, "dimensions_of_bonding": 3, "is_polar": true, "nearest_neighbours_Å": {"Ru–Si": 2.42, "Sc–Si": 2.69, "Zr–Si": 2.72}, "neighbours": {"Sc": "5 Si (4 at 2.69 and 1 at 2.76 Å), 6 Ru (2 at 2.93, 2 at 2.96 and 2 at 2.99 Å), 4 Sc (2 at 3.46 and 2 at 3.61 Å) and 2 Zr at 3.58 and 3.60 Å", "Zr": "5 Si (4 at 2.72 and 1 at 2.80 Å), 6 Ru (2 at 2.92 and 4 at 2.98 Å), 2 Zr at 3.46 Å and 4 Sc (2 at 3.58 and 2 at 3.60 Å)", "Ru1": "4 Si (2 at 2.42 and 2 at 2.64 Å), 2 Zr at 2.92 Å, 2 Ru at 2.95 Å and 4 Sc at 2.96 Å", "Ru2": "4 Si (2 at 2.42, 1 at 2.59 and 1 at 2.62 Å), 2 Ru at 2.92 and 2.95 Å, 4 Sc (2 at 2.93 and 2 at 2.99 Å) and 2 Zr at 2.98 Å", "Si1": "6 Ru at 2.42 Å, 2 Sc at 2.76 Å and 1 Zr at 2.80 Å", "Si2": "3 Ru (1 at 2.59, 1 at 2.62 and 1 at 2.64 Å), 4 Sc at 2.69 Å and 2 Zr at 2.72 Å"}, "shortest_distances_of_other_pairs_Å": {"Si–Si": 3.46}, "lowest_mixture_of_other_formulas": [{"formula": "ScRuSi", "space_group": "P-62m", "share_of_atoms": 0.667, "formation_energy_eV_per_atom": -0.969, "structure_is_from": "the Materials Project"}, {"formula": "ZrRuSi", "space_group": "Ima2", "share_of_atoms": 0.333, "formation_energy_eV_per_atom": -0.999, "structure_is_by_analogy": true}], "energy_above_that_mixture_meV_per_atom": 2}, "structure": {"cell": {"a": 3.458, "b": 11.811, "c": 6.851}, "sites": [["Sc", "4d", 0, 0.2022, 0], ["Zr", "2a", 0, 0, 0.3883], ["Ru", "2b", 0.5, 0, 0.0448], ["Ru", "4e", 0.5, 0.1236, 0.6706], ["Si", "2a", 0, 0, 0.7968], ["Si", "4e", 0.5, 0.1691, 0.2958]], "relaxed_in": "r²SCAN", "before_relaxation": {"source": "a calculated one from the Open Quantum Materials Database", "space_group": "Amm2", "cell": {"a": 3.487, "b": 11.841, "c": 6.868}, "sites": [["Sc", "4d", 0, 0.203, 0], ["Zr", "2a", 0, 0, 0.3873], ["Ru", "2b", 0.5, 0, 0.0454], ["Ru", "4e", 0.5, 0.1239, 0.6701], ["Si", "2a", 0, 0, 0.797], ["Si", "4e", 0.5, 0.1691, 0.2951]]}}, "notes_on_the_results": {"notes": ["The formation energy is relative to hcp Sc (ferromagnetic in r²SCAN, unlike the real metal; the moments lower it by about 40 meV per atom), ω-Zr (lower in r²SCAN than its usual form), hcp Ru and diamond Si.", "The ZrRuSi in the mixture lies 10 meV per atom below a measured form, which is in space group P-62m (COD 1527597).", "The magnetic order is undecided, since the lowest states are too close to rank with confidence. DFT often gives a metal weak moments that the real one lacks, so this one's may not be real.", "Its electrons could fill whole bands, but these overlap the next by at least 1.07 eV."]}, "run_times": {"relaxation_and_ground_state": ["The learned potential PET-MAD, first guess at the structure, which DFT may not use (9 atoms): 11 s on 4 vCPUs (Intel Xeon).", "r²SCAN single point, 9 runs (9 atoms): from 13 s (210 k-points, light settings) to 35 s (384 k-points, spin-polarised, light settings) on 4 vCPUs (AMD EPYC), summing to 4.0 min.", "r²SCAN single point, 9 runs (spin-polarised): from 26 s (18 atoms, 120 k-points, light settings) to 3.8 min (36 atoms, 324 k-points) on 16 vCPUs (AMD EPYC), summing to 9.3 min.", "r²SCAN relaxation (9 atoms, 324 k-points, spin-polarised, 6 steps): 55 s on 16 vCPUs (AMD EPYC).", "r²SCAN single point with band energies (9 atoms, 1,296 k-points, bands at 265 k-points, spin-polarised): 80 s on 16 vCPUs (AMD EPYC).", "Together these used 3.4 vCPU-hours."]}}